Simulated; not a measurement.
{"property": "capture of carriers at a defect's level", "host": "4H-SiC", "formula": "SiC", "space_group": "P6_3mc", "defect": "N on a site of C next to P on a site of Si", "symbol": "N_C–P_Si", "level": "(+1/0)", "lies_on": "the hexagonal site of C and the quasi-cubic site of Si", "series": ["Capture at the levels of N_C–P_Si in 4H-SiC", "Capture at the (+1/0) level of N_C in 4H-SiC, alone and with a neighbouring defect", "Capture at the (+1/0) level of P_Si in 4H-SiC, alone and with a neighbouring defect"], "method": "Every value is calculated by DFT, and not measured, in our plane-wave PAW DFT code. Each is under its method's name: the screened hybrid HSE06; DD-r²SCAN, which is r²SCAN with a share of 1/ε∞ = 0.151 of unscreened exact exchange; the middle-range hybrid HISS; or plain r²SCAN, whose gap is too narrow. The cell has 160 sites, on r²SCAN's lattice, with a shifted 2×2×2 k-mesh and smooth cutoffs centred on 480 eV (HSE06 and HISS) and 510 eV (DD-r²SCAN and r²SCAN). Each charge's start came from a search of many sites, shapes and spins in r²SCAN and HSE06, on an earlier build. HSE06 relaxed those starts. To find two states that a downhill path joins, one charge's structure is then given the other charge and relaxed. Each method relaxed both states at those spins, and followed each along the line through the minima, with closed shells kept unpolarised. Lower electronic states were searched for at both minima's structures, and not at the other points. The points take a looser SCF tolerance than the default, which moved a test's energy by under 0.2 meV. Where the carrier leaves its orbital on the defect, the difference of the two curves is extended as a straight line. Levels have Kumagai and Oba's correction (Phys. Rev. B 89, 195205), and count from that method's own band edges. The ions beyond the cell are added, as a second vibration that a point charge displaces, to the relaxation energies, Huang–Rhys factors, light, barriers and cross-sections. Cross-sections follow Alkauskas, Yan and Van de Walle (Phys. Rev. B 90, 075202), on each method's anharmonic curves. All take HSE06's electron–phonon coupling with the bands within 26 meV of the edge, uncorrected for the cell's charge, and a point charge's Sommerfeld factor at HSE06's harmonic mean mass. That analysis is by our own code. There is no spin–orbit coupling, dispersion term, vibrational entropy or narrowing of the gap by vibrations.", "lab_check": {"result": "This kind missed most of the marks that were set before it was compared with measurements. Only its levels passed. The figures are HSE06's, mostly for Si, Ge and GaN, and no gate oxide or silicon nitride was checked.", "levels": "Passed in HSE06 and DD-r²SCAN, and missed in the other two. 55 of 57 were found, and missed by 0.13 eV on average (10% of the gap), and by up to 0.67. DD-r²SCAN's missed by 0.13, HISS's by 0.18 and r²SCAN's by 0.28. Differences within a host missed by 0.14 eV, which is 90% of their mean size, though those over 0.2 eV had the right sign in 93% of pairs. The only three in oxides (Ga₂O₃ and ZnO) were all about 0.4 eV too shallow (34 to 71% of their depth). HSE06's gaps of GaN and AlN are 8% too narrow, and the other hybrids' 5 to 16% too wide. Oxides' gaps may be further off.", "relaxation_energies": "Missed. 20 were too large by 0.17 eV on average (53% of the measured mean), as an offset and not a factor, and the other hybrids' were larger still. In GaN about 0.07 eV of that comes from how the measured ones are defined. Changes within a host were good to 28%, and those over 0.1 eV had the right sign in 96% of pairs. Ten phonon energies were 37% too low, largely as they leave out the ions beyond the cell.", "light": "Missed. All 16 energies were too low, by 0.45 eV on average (17%; DD-r²SCAN's missed by 12% and HISS's by 11%) and by up to 1.3 in ZnO, though changes over 0.2 eV within a host all had the right sign. Ten widths in GaN were within 11% on average, but their order was unreliable.", "cross_sections": "Missed badly. 30 of 44 got a value. The 16 that release under three times their relaxation energy were off by a median factor of 10, and by up to 10⁵. The other 14 were off by a median factor of about 6,000, and by up to 10¹⁰ or more, nearly all too low, as were all 7 at attractive centres.", "barriers": "Missed. The cross-sections' own had a value for only 11, which missed by 0.02 eV on average, or as much as their size. Of the 16 classical barriers on the curves, 8 were under 0.1 eV, and the rest were 0.12 to 2.3 eV. So a high barrier or a small cross-section here doesn't show that the real capture is slow."}, "known_error": "A random sample, of 69 levels of 25 defects, was repeated in HSE06 in a cell about twice as large, at one k-point. In gaps over 2 eV the levels moved by 0.3% of the gap on average, the relaxation energies by 1.5% of their mean and the barriers by 5% of theirs. In narrower gaps those were 1.3%, 7% and 27%, the last mostly in a few cases. Cross-sections typically moved under twofold, but at worst by over 10⁵ (in Ge). By the later, fuller set of those repeats, about one in nine distances between the minima, and one in seven Huang–Rhys factors, moved by 10% or more. Searching 26 crossings in all coordinates changed their barriers by about 20% of their mean, and lowered 5 by over 0.1 eV. In a small cell, VASP's HSE06 repeated 172 sums of the two relaxation energies to 0.3% of their mean in the wider gaps, and to 0.5% in the narrower. In one more it ended in another electronic state, and was 55% higher. A barrier that rests on an extended curve is rough. Searching 61 defects again, with three times the random moves, found a lower state at 7 of their 183 stable charges (4%).", "definitions": "Q is the mass-weighted distance along the straight line from the higher charge's minimum (x = 0) to the lower's (x = 1). A charge's relaxation energy is its energy at the other's structure above its own minimum. Its phonon energy is from the cell's curvature along Q about that minimum, and its Huang–Rhys factor counts the phonons in its relaxation. A barrier on the curves is the least classical energy at which the two states meet, with the carrier at its band's edge. Tunnelling or a crossing off the line can make a real activation energy far lower, and a repulsive centre's field adds to it. Marcus's is (released − λ)²/4λ, for the mean relaxation energy λ, where the two are within twofold. A capture is inverted if it releases more than the final charge's relaxation energy. Light's energies are vertical ones, between the level and that band's edge. They're given where they lie in the gap and both charges keep the carrier on the defect, and don't show that it glows. A width is at half height, for a Gaussian. It takes one vibration along the line for all those in the cell, and so is narrower than they would give wherever soft and stiff ones both take part. A cross-section is for direct capture by many phonons alone, into one final structure, and is the coefficient over √(3kT/m), with the density-of-states mass. It leaves out capture through excited or hydrogen-like states, other vibrations, Auger capture and light, so a real one can be far larger. The carrier is taken to be in its band, though many oxides trap holes by themselves. A host's atom between the sites, with an empty site beside it, has sometimes just swung aside by about 1 Å, with its bonds whole. A small v is a vacancy.", "notes_with_values_in_HSE06_unless_they_name_another_method": ["Some of these results are doubtful; see the notes after them."], "band_gap_eV": {"HSE06": 3.14, "DD-r²SCAN": 3.5, "HISS": 3.68, "r²SCAN": 2.61}, "level_above_valence_band_eV": {"HSE06": 1.98, "DD-r²SCAN": 2.16, "HISS": 2.29, "r²SCAN": 1.64}, "distance_between_the_minima_u½Å": {"HSE06": 2.85, "DD-r²SCAN": 2.87, "HISS": 2.85, "r²SCAN": 2.84}, "longest_move_of_an_atom_Å": {"HSE06": 0.49, "DD-r²SCAN": 0.5, "HISS": 0.49, "r²SCAN": 0.49}, "part_of_each_relaxation_energy_from_ions_beyond_the_cell_eV": 0.09, "states": [{"charge": 1, "net_spin_μB": 1, "structure_in_HSE06": "One N lies 0.32 Å from a 4-fold site of C, with 3 Si at 1.80 Å. One P lies on a 4-fold site of Si, with 3 C at 1.80 Å. Those two atoms are 2.44 Å apart.", "relaxation_energy_eV": {"HSE06": 0.91, "DD-r²SCAN": 0.94, "HISS": 0.96, "r²SCAN": 0.9}, "phonon_energy_meV": {"HSE06": 39, "DD-r²SCAN": 40, "HISS": 42, "r²SCAN": 39}, "Huang_Rhys_factor": {"HSE06": 22.0, "DD-r²SCAN": 22.0, "HISS": 22.0, "r²SCAN": 21.0}}, {"charge": 0, "net_spin_μB": 0, "structure_in_HSE06": "One N lies on a 4-fold site of C, with 3 Si at 1.78 Å. One P lies 0.74 Å from a 4-fold site of Si, with 3 C at 1.80 Å and 3 Si at 2.51 to 2.52 Å. Those two atoms are 2.90 Å apart.", "relaxation_energy_eV": {"HSE06": 0.59, "DD-r²SCAN": 0.62, "HISS": 0.64, "r²SCAN": 0.56}, "phonon_energy_meV": {"HSE06": 45, "DD-r²SCAN": 46, "HISS": 48, "r²SCAN": 44}, "Huang_Rhys_factor": {"HSE06": 12.0, "DD-r²SCAN": 12.0, "HISS": 12.0, "r²SCAN": 11.0}}], "electron_capture": {"reaction": "N_C–P_Si(+1) + e⁻ → N_C–P_Si(0)", "centre": "attractive", "energy_released_eV": {"HSE06": 1.16, "DD-r²SCAN": 1.34, "HISS": 1.39, "r²SCAN": 0.97}, "barrier_on_the_curves_eV": {"HSE06": "not found, as the level stops moving", "DD-r²SCAN": "not found, as the level stops moving", "HISS": "not found, as the level stops moving", "r²SCAN": "not found, as the level stops moving"}, "Marcus's_barrier_eV": {"HSE06": 0.06, "DD-r²SCAN": 0.1, "HISS": 0.11, "r²SCAN": 0.02}, "emitted_light_eV": {"HSE06": 0.57, "DD-r²SCAN": 0.72, "HISS": 0.75, "r²SCAN": 0.41}, "its_width_at_0_K_eV": {"HSE06": 0.27, "DD-r²SCAN": 0.27, "HISS": 0.27, "r²SCAN": 0.27}, "absorbed_light_that_frees_the_carrier_eV": {"HSE06": 2.07, "DD-r²SCAN": 2.28, "HISS": 2.35, "r²SCAN": 1.86}, "no_cross_section": "The curves give none."}, "hole_capture": {"reaction": "N_C–P_Si(0) + h⁺ → N_C–P_Si(+1)", "centre": "neutral", "energy_released_eV": {"HSE06": 1.98, "DD-r²SCAN": 2.16, "HISS": 2.29, "r²SCAN": 1.64}, "Marcus's_barrier_eV": {"HSE06": 0.51, "DD-r²SCAN": 0.61, "HISS": 0.69, "r²SCAN": 0.29}, "emitted_light_eV": {"HSE06": 1.08, "DD-r²SCAN": 1.22, "HISS": 1.33, "r²SCAN": 0.74}, "its_width_at_0_K_eV": {"HSE06": 0.44, "DD-r²SCAN": 0.45, "HISS": 0.46, "r²SCAN": 0.43}, "absorbed_light_that_frees_the_carrier_eV": {"HSE06": 2.57, "DD-r²SCAN": 2.78, "HISS": 2.93, "r²SCAN": 2.2}, "doubts_on_the_cross_section": "With the coupling at N_C–P_Si(0) instead, HSE06 gives 3.5e-20 cm².", "direct_multiphonon_cross_section_at_300_K_cm²": {"HSE06": 1.5e-18, "DD-r²SCAN": 2e-19, "HISS": 5.1e-20, "r²SCAN": 1.4e-16}, "its_range_among_the_hybrids_in_decades": 1.5, "in_HSE06": {"coupling_eV_per_u½Å": 0.031, "coupling_taken_at": "N_C–P_Si(+1)", "Sommerfeld_factor_at_300_K": 1.0, "coefficient_at_300_K_cm³_per_s": 1.4e-11, "cross_section_cm²": {"150 K": 9.3e-19, "450 K": 3.4e-18}, "its_activation_energy_near_300_K_eV": 0.04}}, "agreement_between_methods": {"the_level_lies": {"in the gap's upper half": "HSE06, DD-r²SCAN, HISS and r²SCAN"}, "the_electron's_capture_is": {"inverted": "HSE06, DD-r²SCAN, HISS and r²SCAN"}, "the_hole's_capture_is": {"inverted": "HSE06, DD-r²SCAN, HISS and r²SCAN"}, "range_of_λ_among_the_hybrids_as_percent_of_its_mean": 7}, "atoms_in_HSE06": {"orbital_that_takes_the_carrier": "By Löwdin's projections at x = 0.4 and one k-point, which can make like atoms differ, it has 48% on P1 (mostly p) and 7% on N1 (mostly p), and 4% on the half of the atoms that is furthest from the defect.", "bonds_and_near_distances_that_change_most_Å_from_+1_to_0": ["N1–P1 2.44 → 2.90", "Si6–P1 2.933 → 2.507", "Si4–P1 2.929 → 2.516", "Si5–P1 2.929 → 2.517", "Si8–C1 1.917 → 1.880", "Si7–C1 1.916 → 1.880", "Si6–C4 1.882 → 1.917"], "columns": "atom | place at x = 0, in Å from the defect's middle | move to x = 1, in Å | moments at x = 0 and 1, in μB | Bader charges likewise", "nearest_atoms": ["N1 | 0.99 0.57 -0.41 | -0.03 -0.02 0.02 | 0.17 0.00 | -2.24 -2.35", "P1 | -0.99 -0.57 0.41 | -0.40 -0.23 0.17 | 0.40 0.00 | 1.93 1.45", "C1 | -0.84 -0.49 2.20 | 0.05 0.03 0.04 | 0.04 0.00 | -2.61 -2.63", "C2 | -2.35 0.39 -0.27 | 0.00 0.05 -0.04 | 0.04 0.00 | -2.59 -2.62", "Si1 | 0.80 0.46 -2.20 | -0.01 -0.01 0.03 | 0.02 0.00 | 2.93 2.93", "C3 | -0.84 -2.23 -0.27 | 0.04 -0.03 -0.04 | 0.04 0.00 | -2.59 -2.62", "Si2 | 2.32 -0.42 0.29 | -0.03 0.01 0.00 | 0.01 0.00 | 2.93 2.94", "Si3 | 0.79 2.22 0.29 | -0.01 -0.03 0.00 | 0.01 0.00 | 2.93 2.94", "Si4 | -3.92 -0.48 0.34 | 0.04 -0.01 0.01 | 0.03 0.00 | 2.87 2.85", "Si5 | -2.38 -3.15 0.34 | 0.01 0.04 0.01 | 0.03 0.00 | 2.87 2.85", "Si6 | -2.38 -1.38 2.87 | 0.02 0.01 -0.04 | 0.03 0.00 | 2.86 2.85", "Si7 | 0.74 -1.36 2.83 | 0.01 0.01 0.00 | 0.01 0.00 | 2.85 2.86", "Si8 | -0.80 1.32 2.83 | 0.02 0.01 0.00 | 0.01 0.00 | 2.85 2.86", "C4 | -2.35 -1.36 4.75 | 0.00 0.00 -0.01 | 0.01 0.00 | -2.85 -2.86"]}, "curves_in_HSE06": {"columns": "x | Q in u½Å | the cell's energy in eV above its own minimum, of N_C–P_Si(+1) | of N_C–P_Si(0). Brackets mark a point that the curve leaves out, as one charge's electrons are changing their state there or before it, and a dash one that wasn't obtained.", "points": ["-1.08 | -3.07 | 2.575 | (3.360)", "-0.80 | -2.29 | 1.400 | 2.155", "-0.55 | -1.56 | 0.617 | 1.319", "-0.35 | -1.00 | 0.236 | 0.885", "0.00 | 0.00 | 0.000 | 0.496", "0.20 | 0.57 | 0.051 | 0.397", "0.40 | 1.14 | 0.161 | 0.305", "0.60 | 1.71 | 0.300 | 0.187", "0.80 | 2.28 | 0.497 | 0.062", "1.00 | 2.85 | 0.819 | 0.000", "1.32 | 3.77 | 1.732 | 0.264", "1.47 | 4.20 | 2.360 | 0.620", "1.68 | 4.79 | 3.465 | 1.413", "1.89 | 5.41 | (4.846) | 2.604"]}, "repeats": {"HSE06_in_96_sites_at_one_k_point": {"level_above_valence_band_eV": 1.91, "distance_u½Å": 2.78, "relaxation_energies_eV": [0.87, 0.58], "barriers_eV": {"electron": "not found, as the level stops moving", "hole": 0.57}, "sum_of_that_cell's_own_two_relaxation_energies_at_those_structures_eV": {"HSE06 in our DFT code": 1.243, "HSE06 in VASP 6.6.1, at 600 eV": 1.236}}}, "host_crystal": {"primitive_cell_Å": ["3.0779 0.0000 0.0000", "-1.5390 2.6655 0.0000", "0.0000 0.0000 10.0772"], "supercell_matrix": [[0, 4, 0], [2, -1, -1], [-5, -2, 0]], "nearest_image_Å": 12.3, "means_over_directions_in_r²SCAN": {"optical_permittivity": 6.64, "static_permittivity": 10.0, "mean_longitudinal_optical_phonon_meV": 121}, "masses_of_one_band_and_valley_in_HSE06": {"electron": {"density_of_states": 0.35, "harmonic_mean": 0.34}, "hole": {"density_of_states": 1.6, "harmonic_mean": 0.68}}}, "notes_on_the_results": {"notes_with_values_in_HSE06_unless_they_name_another_method": ["N_C–P_Si(+1) is never the lowest charge (a negative U), by at least 0.04 eV: +2 and 0 are equal at 2.03 eV from the valence band's edge.", "In the search for starts this pair at +1 lay above its separated parts at every Fermi level, so there it isn't bound, and would last only while they can't move.", "In HSE06, DD-r²SCAN, HISS and r²SCAN the level stops moving along the line before it reaches the conduction band. An excited state, which an extended curve may follow, or other motions could still take it there, so this doesn't show that electrons are captured slowly."]}, "run_times": ["HSE06 relaxation and search for lower electronic states in our DFT code, 3 runs (160 atoms): 26 to 33 s each on one H100.", "HSE06 in our DFT code: both charges' relaxations, the points of both curves, and the searches for lower electronic states, 2 runs (96 to 160 atoms): 84 to 288 s each on one H100.", "HSE06 relaxation of the perfect supercell, and band edges in the primitive cell, in our DFT code (160 atoms): 14 s on one H200.", "HSE06 electron–phonon couplings with the band edges in our DFT code (160 atoms): 132 s on one H100.", "DD-r²SCAN in our DFT code: both charges' relaxations, the points of both curves, and the searches for lower electronic states (160 atoms): 301 s on one H100.", "DD-r²SCAN relaxation of the perfect supercell, and band edges in the primitive cell, in our DFT code (160 atoms): 15 s on one H200.", "HISS in our DFT code: both charges' relaxations, the points of both curves, and the searches for lower electronic states (160 atoms): 251 s on one H100.", "HISS relaxation of the perfect supercell, and band edges in the primitive cell, in our DFT code (160 atoms): 38 s on one H200.", "r²SCAN in our DFT code: both charges' relaxations, the points of both curves, and the searches for lower electronic states (160 atoms): 1,621 s on 32 vCPUs (AMD EPYC 9755).", "r²SCAN relaxation of the perfect supercell, and band edges in the primitive cell, in our DFT code (160 atoms): 17 s on 32 vCPUs (AMD EPYC).", "HSE06 relaxation of the perfect supercell, and band edges in the primitive cell, in our DFT code (96 atoms): 11 s on one H100."]}